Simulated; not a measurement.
{"formula": "La2Zn2Ga", "space_group": "C2/m", "property": "plasma frequency and Fermi velocity", "method": {"name": "r²SCAN", "program": "The DFT code and BoltzTraP2 26.3.1", "known_error": "In our tests on 28 metals, its plasma frequencies missed the measured ones by 13% in the median and were mostly too high, most of all in the magnets Fe and FeSn, at 1.7 and 2.6 times the measured."}, "notes": ["BoltzTraP2 interpolated the bands from 642 irreducible k-points. The sums over the Fermi surface are at 300 K, without spin–orbit coupling. The plasma frequency is Drude's, unscreened. All electrons are taken to have one mean free path λ, which isn't calculated. Correlations that make electrons heavier are left out."], "structure": {"cell": {"a": 10.788, "b": 4.624, "c": 11.176, "beta": 118.61}, "sites": [["La", "4i", 0.0264, 0, 0.3408], ["La", "4i", 0.2026, 0, 0.1106], ["Zn", "4i", 0.3595, 0, 0.4453], ["Zn", "4i", 0.4965, 0, 0.1127], ["Ga", "4i", 0.2737, 0, 0.6561]], "relaxed_in": "r²SCAN", "starting_structure": "a calculated one from the Alexandria database"}, "values": {"plasma_frequency_eV": 2.17, "rms_fermi_velocity_1e5_m_per_s": 2.87, "resistivity_times_mean_free_path_1e-16_ohm_m2": 31.6, "lowest_plasma_frequency_eV": 1.98, "highest_plasma_frequency_eV": 2.44, "resistivity_times_mean_free_path_along_best_axis_1e-16_ohm_m2": 26.1, "resistivity_times_mean_free_path_along_worst_axis_1e-16_ohm_m2": 38.2}, "ground_state": {"method": "r²SCAN", "program": "dft", "energy_above_hull_meV_per_atom": 34, "magnetic_order": "none"}, "notes_on_the_results": {"notes": ["The plasma frequency is 2.44 eV at 11° from a, 2.07 along b and 1.98 at 11° from the normal to the ab plane, with a root mean square of 2.17. On their own k-mesh, these sums have 0.54 states per eV and atom at the Fermi level.", "The resistivity times λ is 26.1 × 10⁻¹⁶ Ω m² at 12° from a, 32.9 along b and 38.2 at 12° from the normal to the ab plane, with a harmonic mean of 31.6."]}, "run_times": {"this_property": ["r²SCAN single point with band energies, 5 runs (10 atoms, 240 k-points): from 10 s (bands at 86 k-points) to 32 s (bands at 642 k-points) on 16 vCPUs (AMD EPYC), summing to 2.0 min.", "BoltzTraP2, band interpolation and Boltzmann transport, 3 runs (10 atoms, 7 bands): from 3 s (86 irreducible k-points) to 5 s (642 irreducible k-points) on 4 vCPUs (AMD EPYC), summing to 11 s.", "Together these used 33 vCPU-minutes."]}}